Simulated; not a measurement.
{"formula": "K3(CO3)2", "space_group": "Pnnm", "property": "Bader charges", "method": {"name": "r²SCAN, with Bader's analysis of the density", "program": "our DFT code", "known_error": "In our tests on over 100 crystals, our DFT code's and VASP's mean charges of an element differed by 0.01 e in the median, and by about 0.3 e at most, in perchlorates, where our DFT code's match a calculation with all the electrons."}, "notes": ["A Bader charge is not an oxidation state: in a salt it's usually smaller, and in an alloy it also counts how the atoms share the space.", "Our own script averages the atoms' charges, and gives any maximum of the density on a bond between two like atoms of a non-metal or metalloid to those atoms.", "Electrons between the atoms, as in an electride, count as an atom's unless the density has a maximum there.", "The remaining notes are on the crystal's structure and ground state.", "r²SCAN can give a metal moments that are too large, or that the real one lacks, and can choose the wrong order."], "caution": "The crystal's structure or ground state is in some doubt; see the notes after the results.", "structure": {"cell": {"a": 5.26, "b": 7.079, "c": 10.012}, "sites": [["K", "2a", 0, 0, 0], ["K", "4f", 0, 0.5, 0.187], ["C", "4g", 0.4787, 0.2632, 0], ["O", "4g", 0.2864, 0.6914, 0], ["O", "8h", 0.1392, 0.7379, 0.3894]], "relaxed_in": "r²SCAN", "starting_structure": "a calculated one from the Alexandria database"}, "values": {"mean_charges_e": {"K": 0.88, "C": 2.38, "O": -1.24}, "mean_basin_volumes_Å3": {"K": 20.4, "C": 3.2, "O": 18.4}}, "ground_state": {"method": "r²SCAN", "program": "our DFT code", "energy_above_hull_meV_per_atom": 47, "magnetic_order": "ferromagnetic", "kind_of_order_is_decided_in_this_method": false}, "notes_on_the_results": {"notes": ["The basins leave out 4% of the cell, where the density is under 0.001 electrons per bohr³.", "The remaining notes are on the crystal's structure and ground state.", "The magnetic order is undecided, since a rougher run with opposed spins, which are slight within the atomic spheres, ended near or below parallel spins and wasn't followed up.", "The ground state's Fermi level lies about 0.1 eV above a gap of about 0.6 eV, with 2 electrons between them for every 22 atoms, and less than 0.1 eV below a gap of about 4.6 eV, with 2 holes between them for every 22 atoms. The crystal's carriers and moments are those of holes in its anions' p bands. A functional without exact exchange spreads such holes too far, and so can a hybrid on the same symmetric structure. A real crystal would probably trap them, on single anions or in bonds between two, and not be a magnetic metal."]}, "run_times": {"this_property": ["Our DFT code, r²SCAN single point with Bader charges (22 atoms, 240 k-points, spin-polarised): 1.8 min on 16 vCPUs (Intel Xeon)."]}}